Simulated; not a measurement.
{"formula": "CaNi2In5", "space_group": "Immm", "property": "relaxed structure and formation energy", "method": {"name": "r²SCAN", "program": "dft", "known_error": "On alloys and other crystals with few anions or none in our tests, it missed measured formation enthalpies by 0.05 eV per atom and volumes by 1.5% on average. Its competing phases and elements may have used any of our builds. Put on one zero, their energies agreed within 0.13 meV per atom in nine of ten, but about one magnetic run in fifty ended in another state."}, "notes": ["A learned potential took the relaxation's first steps, and DFT finished it. No distortion of lower symmetry was looked for, except any that an order of spins or orbitals brings, so the crystal may be unstable against one.", "The hull is built from a list of measured and predicted phases of these elements, in the same method. Most of those were relaxed by a learned potential and then loosely by DFT, which in a few left the potential's cell as it was.", "In our tests the cohesive energies of 22 transition metals missed by 0.4 eV per atom on average, and a compound carries its elements' errors in proportion.", "The states at the Fermi level are averaged over about 0.1 eV.", "A label such as In1 counts that element's sites, in the structure's order.", "The formation energy is relative to fcc Ca, ferromagnetic fcc Ni and tetragonal In.", "Our list of phases has no other structure of this formula, so none was compared."], "structure": {"cell": {"a": 4.263, "b": 7.586, "c": 10.629}, "sites": [["Ca", "2a", 0, 0, 0], ["Ni", "4j", 0.5, 0, 0.2655], ["In", "2d", 0.5, 0, 0.5], ["In", "8l", 0, 0.2009, 0.3451]], "relaxed_in": "r²SCAN", "before_relaxation": {"source": "a calculated one from the Alexandria database", "space_group": "Immm", "cell": {"a": 4.264, "b": 7.702, "c": 10.817}, "sites": [["Ca", "2a", 0, 0, 0], ["Ni", "4j", 0.5, 0, 0.2654], ["In", "2d", 0.5, 0, 0.5], ["In", "8l", 0, 0.2026, 0.3466]]}}, "values": {"formation_energy_eV_per_atom": -0.283, "energy_above_hull_meV_per_atom": 80, "cohesive_energy_eV_per_atom": 3.21, "band_gap_eV": 0.0, "states_at_fermi_level_per_eV_per_atom": 0.32, "unenhanced_sommerfeld_coefficient_mJ_per_K2_per_mol_of_atoms": 0.75, "density_g_per_cm3": 7.07, "volume_Å3_per_atom": 21.48, "magnetic_order": "none", "dimensions_of_bonding": 3, "is_polar": false, "nearest_neighbours_Å": {"Ni–In": 2.49, "Ca–In": 3.52}, "neighbours": {"Ca": "14 In (8 at 3.52, 2 at 3.79 and 4 at 3.97 Å) and 4 Ni at 3.54 Å", "Ni": "7 In (1 at 2.49, 2 at 2.56 and 4 at 2.75 Å) and 2 Ca at 3.54 Å", "In1": "2 Ni at 2.49 Å (180° apart), 8 In at 3.09 Å and 2 Ca at 3.79 Å", "In2": "3 Ni (1 at 2.56 and 2 at 2.75 Å), 6 In at 3.03 to 3.29 Å and 3 Ca (2 at 3.52 and 1 at 3.97 Å)"}, "lowest_mixture_of_other_formulas": [{"formula": "Ni2In3", "space_group": "P-3m1", "share_of_atoms": 0.625, "formation_energy_eV_per_atom": -0.223, "structure_is_from": "the Materials Project"}, {"formula": "CaIn2", "space_group": "P6_3/mmc", "share_of_atoms": 0.375, "formation_energy_eV_per_atom": -0.594, "structure_is_from": "the Materials Project"}], "energy_above_that_mixture_meV_per_atom": 80}, "notes_on_the_results": {"notes": ["No lower state came from starting with parallel spins."]}, "run_times": {"relaxation_and_ground_state": ["The learned potential PET-OMat, first guess at the structure, which DFT may not use (8 atoms): 9 s on 4 vCPUs (AMD EPYC).", "r²SCAN single point, 5 runs (8 atoms): from 9 s (192 k-points, light settings) to 27 s (540 k-points) on 4 vCPUs (AMD EPYC), summing to 79 s.", "r²SCAN relaxation (8 atoms, 288 k-points, 5 steps): 9 s on 16 vCPUs (AMD EPYC).", "r²SCAN single point with band energies (8 atoms, 288 k-points, bands at 244 k-points): 18 s on 16 vCPUs (AMD EPYC).", "Together these used 13 vCPU-minutes."]}}